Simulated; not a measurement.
{"formula": "ZrNiSn", "space_group": "P6_3mc", "property": "plasma frequency and Fermi velocity", "method": {"name": "r²SCAN", "program": "The DFT code and BoltzTraP2 26.3.1", "known_error": "In our tests on 28 metals, its plasma frequencies missed the measured ones by 13% in the median and were mostly too high, most of all in the magnets Fe and FeSn, at 1.7 and 2.6 times the measured."}, "notes": ["BoltzTraP2 interpolated the bands from 384 irreducible k-points. The sums over the Fermi surface are at 300 K, without spin–orbit coupling. The plasma frequency is Drude's, unscreened. All electrons are taken to have one mean free path λ, which isn't calculated. Correlations that make electrons heavier are left out."], "caution": "Some of these results are doubtful; see the notes after them.", "values": {"plasma_frequency_eV": 1.46, "rms_fermi_velocity_1e5_m_per_s": 2.88, "resistivity_times_mean_free_path_1e-16_ohm_m2": 85.6, "lowest_plasma_frequency_eV": 1.06, "highest_plasma_frequency_eV": 1.62, "resistivity_times_mean_free_path_along_best_axis_1e-16_ohm_m2": 76.5, "resistivity_times_mean_free_path_along_worst_axis_1e-16_ohm_m2": 113}, "structure": {"cell": {"a": 4.31, "c": 6.894}, "sites": [["Zr", "2a", 0, 0, 0], ["Ni", "2b", "1/3", "2/3", 0.1423], ["Sn", "2b", "1/3", "2/3", 0.7564]], "relaxed_in": "r²SCAN", "starting_structure": "a calculated one from the Open Quantum Materials Database"}, "ground_state": {"method": "r²SCAN", "program": "dft", "energy_above_hull_meV_per_atom": 111, "magnetic_order": "none"}, "notes_on_the_results": {"notes": ["The plasma frequency is 1.62 eV in the ab plane and 1.06 along c, with a root mean square of 1.46. On their own k-mesh, these sums have 0.18 states per eV and atom at the Fermi level.", "The resistivity times λ is 76.5 × 10⁻¹⁶ Ω m² in the ab plane and 113 along c, with a harmonic mean of 85.6.", "In this method it has few carriers, whose number rests on a slight overlap of the bands, so these figures are only rough.", "The remaining notes are on the crystal's structure and ground state.", "The crystal lies 111 meV per atom above another structure of this formula, one from the Materials Project in space group F-43m."]}, "run_times": {"this_property": ["r²SCAN single point with band energies, 4 runs (6 atoms, 486 k-points): from 24 s (bands at 64 k-points) to 65 s (bands at 320 k-points) on 4 vCPUs (Intel Xeon), summing to 2.9 min.", "r²SCAN single point with band energies (6 atoms, 486 k-points, bands at 384 k-points): 19 s on 16 vCPUs (Intel Xeon).", "BoltzTraP2, band interpolation and Boltzmann transport, 3 runs (6 atoms): from 2 s (3 bands, 64 irreducible k-points) to 3 s (4 bands, 384 irreducible k-points) on 4 vCPUs (AMD EPYC), summing to 8 s.", "Together these used 17 vCPU-minutes."]}}